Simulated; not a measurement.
{"formula": "Mg3Ta2O8", "space_group": "C2/c", "property": "surface energy and band edges", "of": {"face": "(0 0 1)", "termination": "half a plane of Mg, with 2 O at 0.88 Å beneath it as cut"}, "method": {"name": "r²SCAN on a slab, with HSE06 for the band edges that are marked so", "program": "dft", "known_error": "In our tests on ten faces, ionisation energies were on average 0.4 eV off in HSE06 and 0.8 in r²SCAN, and up to 1.1 and 1.7 too low (MgO), and seven faces' affinities 0.3 and 0.4 eV off on average, and up to 0.9 and 1.2; the surface energy is untested."}, "notes": ["The band edges are the crystal's own, and leave out the face's states in the gap.", "The cut leaves half of one plane on each side, and a face that ends in a whole plane can have very different values.", "The cut breaks 5.3 Mg–O (1.96 to 1.98 Å) and 5.3 Ta–O (1.98 Å) bonds per nm², for the two new faces together.", "The slab is bare and stoichiometric. A learned potential (PET-OMat) chose its cut and starting positions, from which r²SCAN relaxed it, with its middle held. A reconstruction may have been missed.", "The values leave out spin–orbit coupling.", "The remaining notes are on the crystal's structure and ground state.", "In a wide-gap oxide of Ti, V, Nb, Ta, Mo or W, the gap in r²SCAN is typically 0 to 15% below the measured edge of absorption, by our tests."], "caution": "Some of these results are doubtful; see the notes after them.", "structure": {"cell": {"a": 8.895, "b": 8.407, "c": 9.479, "beta": 115.39}, "sites": [["Mg", "4e", 0, 0.2439, 0.25], ["Mg", "8f", 0.1576, 0.4708, 0.9941], ["Ta", "8f", 0.0821, 0.1421, 0.6271], ["O", "8f", 0.0358, 0.1002, 0.105], ["O", "8f", 0.0579, 0.3624, 0.582], ["O", "8f", 0.1488, 0.1423, 0.8548], ["O", "8f", 0.1966, 0.383, 0.3506]], "relaxed_in": "r²SCAN", "starting_structure": "a guess, made by putting other elements into another crystal's structure, and relaxing or resizing it with learned potentials", "slab": {"atoms": 156, "thickness_A": 25.7, "surface_cell": {"a": 8.41, "b": 8.9, "gamma": 90.0}}}, "values": {"surface_energy_J_per_m2": 0.93, "ionisation_energy_eV": 7.63, "electron_affinity_eV": 2.51, "ionisation_energy_hse06_eV": 8.39, "electron_affinity_hse06_eV": 2.13, "gap_at_face_eV": 4.55, "filled_surface_states_above_valence_top_eV": 0.56, "tensile_surface_stress_averaged_over_directions_N_per_m": 1.1, "outer_atoms_move_out_from_slab_middle_A": {"Mg": -1.16}}, "ground_state": {"method": "r²SCAN", "program": "dft", "energy_above_hull_meV_per_atom": 57, "magnetic_order": "none"}, "notes_on_the_results": {"notes": ["Relaxing forms new Mg–O bonds of 2.04 Å in place of severed ones.", "It moves Mg atoms by up to 1.9 Å, so the values are of a face that has rearranged, and may no longer end as it was cut.", "Another cut of this face gives 0.87 J/m²."]}, "run_times": {"this_property": ["The learned potential PET-OMat, first guess at the structure, which DFT may not use (26 atoms): 10 s on 4 vCPUs (Intel Xeon).", "The learned potential PET-OMat, screening and relaxations of candidate slabs, 4 runs: from 5.3 min (at most 128 atoms, 1 face) to 14 min (at most 128 atoms, 14 faces) on 16 vCPUs (AMD EPYC), summing to 35 min.", "r²SCAN relaxation in a fixed cell, 8 runs (cell with vacuum): from 21 s (52 atoms, 6 k-points, 6 steps) to 1.9 min (156 atoms, 6 k-points, 8 steps) on 16 vCPUs (AMD EPYC), summing to 7.0 min.", "r²SCAN single point, 14 runs: from 9 s (52 atoms, 3×3×3 k-mesh) to 87 s (156 atoms, 9 k-points, cell with vacuum) on 16 vCPUs (AMD EPYC), summing to 8.1 min.", "r²SCAN single point, 2 runs (26 atoms): 16 s (54 k-points) and 22 s (60 k-points) on 4 vCPUs (AMD EPYC).", "r²SCAN single point with band energies, 4 runs (cell with vacuum): from 55 s (78 atoms, 12 k-points, bands at 17 k-points) to 3.6 min (156 atoms, 9 k-points, bands at 16 k-points) on 16 vCPUs (AMD EPYC), summing to 8.5 min.", "r²SCAN single point with band energies, 2 runs (26 atoms, bands at 1 k-point): 11 s (18 k-points) and 13 s (30 k-points) on 4 vCPUs (AMD EPYC).", "HSE06 single point with band energies (26 atoms, 18 k-points, bands at 3 k-points): 24 s on 16 vCPUs (AMD EPYC).", "HSE06 single point, 4 runs (cell with vacuum): from 56 s (52 atoms, 4 k-points) to 3.2 min (104 atoms, 4 k-points) on 16 vCPUs (AMD EPYC), summing to 7.3 min.", "Together these used 18 vCPU-hours.", "These runs were for 4 cuts of its faces together."]}}